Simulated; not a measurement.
{"formula": "BaSr2Si3O9", "space_group": "P-1", "property": "refractive index and optical absorption", "method": {"name": "r²SCAN by independent particles, moved to HSE06's gap, without excitons, local fields, phonons or spin–orbit coupling", "program": "dft", "known_error": "In our tests on 54 crystals with direct gaps over 1.2 eV, it missed the refractive index measured below the gap by 3% on average, while Abbe numbers were about a quarter too high, and absorption near the edge was often only half the measured."}, "notes": ["The onsets share the error of HSE06's gap. In our tests on 19 crystals other than halides to which it gave over 6 eV, HSE06 missed the measured gap, mostly an edge of absorption, by 0.65 eV on average, and was usually too narrow.", "The remaining notes are on the crystal's structure and ground state.", "The gap in r²SCAN is typically 20 to 30% too narrow, by our tests."], "values": {"refractive_index_at_long_wavelengths": 1.66, "electronic_permittivity": 2.76, "refractive_index_at_589_nm": 1.68, "birefringence_at_long_wavelengths": 0.009, "birefringence_at_589_nm": 0.009, "abbe_number": 67, "onset_of_direct_absorption_at_1_per_μm_eV": 7.08, "onset_above_band_gap_eV": 0.82, "onset_of_direct_absorption_at_10_per_μm_eV": 7.83, "direct_absorption_at_589_nm_per_μm": 0, "efficiency_of_an_ideal_solar_cell_0.5_μm_thick_by_direct_absorption_percent": 0.0}, "structure": {"cell": {"a": 6.93, "b": 6.949, "c": 9.882, "alpha": 82.87, "beta": 69.8, "gamma": 77.03}, "sites": [["Ba", "2i", 0.1932, 0.0617, 0.1529], ["Sr", "2i", 0.2548, 0.736, 0.5019], ["Sr", "2i", 0.4307, 0.571, 0.831], ["Si", "2i", 0.013, 0.5597, 0.2025], ["Si", "2i", 0.2233, 0.2293, 0.5238], ["Si", "2i", 0.3415, 0.1058, 0.7853], ["O", "2i", 0.0029, 0.3526, 0.6421], ["O", "2i", 0.109, 0.2431, 0.8734], ["O", "2i", 0.1147, 0.6173, 0.761], ["O", "2i", 0.1532, 0.1209, 0.4207], ["O", "2i", 0.2496, 0.4932, 0.1012], ["O", "2i", 0.3081, 0.0535, 0.6361], ["O", "2i", 0.3824, 0.9149, 0.8875], ["O", "2i", 0.3903, 0.3684, 0.4488], ["O", "2i", 0.4764, 0.7708, 0.2482]], "relaxed_in": "r²SCAN", "starting_structure": "a guess, made by putting other elements into another crystal's structure, and relaxing or resizing it with learned potentials"}, "ground_state": {"method": "r²SCAN", "program": "dft", "energy_above_hull_meV_per_atom": 2, "magnetic_order": "none"}, "notes_on_the_results": {"notes": ["Every transition is moved up by 1.02 eV, which makes the least direct gap 6.25 eV, as in HSE06. That is also its band gap.", "The transition across r²SCAN's least direct gap, at Γ, is weak: its Kane energy 2|p|²/m is 0.07 eV, as a mean over polarisations. The first transition at that point whose mean Kane energy is 1 eV or more lies 0.82 eV higher.", "Direct absorption that is under 1 per μm, but can still matter in a thick piece, begins at the least direct gap of 6.25 eV.", "Some polarisation reaches 1 per μm at 6.93 eV, and at 7.15 eV all of them do, a spread of 0.21 eV. The first polarisation lies at 33° from b and the last at 18° from c, 77° apart.", "Up to 13 eV, the mean ε₂, smoothed, has a peak of 3.0 at 9.9 eV."]}, "run_times": {"this_property": ["HSE06 single point with band energies (30 atoms, 18 k-points, bands at 8 k-points): 38 s on 16 vCPUs (AMD EPYC).", "r²SCAN single point with independent-particle optics, 2 runs (30 atoms, 48 k-points): 20 s (1 k-point for the optics, 88 empty bands) and 8.4 min (122 empty bands) on 16 vCPUs (AMD EPYC).", "Together these used 2.5 vCPU-hours."]}}